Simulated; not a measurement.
{"formula": "PrPt", "space_group": "Pnma", "property": "plasma frequency and Fermi velocity", "method": {"name": "r²SCAN", "program": "Our DFT code and BoltzTraP2 26.3.1", "known_error": "In our tests on 28 metals, its plasma frequencies missed the measured ones by 13% in the median and were mostly too high, most of all in the magnets Fe and FeSn, at 1.7 and 2.6 times the measured."}, "notes": ["BoltzTraP2 interpolated the bands from 450 irreducible k-points. The sums over the Fermi surface are at 300 K, without spin–orbit coupling. The plasma frequency is Drude's, unscreened. All electrons are taken to have one mean free path λ, which isn't calculated. Correlations that make electrons heavier are left out.", "The remaining notes are on the crystal's structure and ground state.", "Pr is calculated as trivalent, with its 4f electrons held in the core, so their moment and levels are left out. Its PAW file is pslibrary's, regenerated with an added f projector that was set by agreement with VASP.", "The ground state's values with spin–orbit coupling are our DFT code's without it, plus the changes that VASP finds in r²SCAN, since our DFT code can't add it with our PAW files that hold 4f electrons in the core."], "structure": {"cell": {"a": 7.441, "b": 4.602, "c": 5.754}, "sites": [["Pr", "4c", 0.1828, 0.25, 0.1389], ["Pt", "4c", 0.0444, 0.25, 0.652]], "relaxed_in": "r²SCAN", "starting_structure": "a calculated one from the Materials Project"}, "values": {"plasma_frequency_eV": 3.66, "rms_fermi_velocity_1e5_m_per_s": 4.84, "resistivity_times_mean_free_path_1e-16_ohm_m2": 18.6, "lowest_plasma_frequency_eV": 2.99, "highest_plasma_frequency_eV": 4.03, "resistivity_times_mean_free_path_along_best_axis_1e-16_ohm_m2": 14.8, "resistivity_times_mean_free_path_along_worst_axis_1e-16_ohm_m2": 26.0}, "ground_state": {"method": "r²SCAN", "program": "our DFT code", "energy_above_hull_meV_per_atom": 0, "magnetic_order_without_4f_moments": "none"}, "notes_on_the_results": {"notes": ["The plasma frequency is 4.03 eV along b, 3.86 along a and 2.99 along c, with a root mean square of 3.66. On their own k-mesh, these sums have 0.54 states per eV and atom at the Fermi level.", "The resistivity times λ is 14.8 × 10⁻¹⁶ Ω m² along b, 18.0 along a and 26.0 along c, with a harmonic mean of 18.6."]}, "run_times": {"this_property": ["Our DFT code, r²SCAN single point with band energies (8 atoms, 240 k-points, bands at 81 k-points): 32 s on 4 vCPUs (AMD EPYC).", "Our DFT code, r²SCAN single point with band energies, 4 runs (8 atoms, 240 k-points): from 15 s (bands at 180 k-points) to 19 s (bands at 450 k-points) on 16 vCPUs (AMD EPYC), summing to 68 s.", "BoltzTraP2, band interpolation and Boltzmann transport, 3 runs (8 atoms, 4 bands): from 3 s (81 irreducible k-points) to 4 s (450 irreducible k-points) on 4 vCPUs (Intel Xeon), summing to 10 s.", "Together these used 21 vCPU-minutes."]}}